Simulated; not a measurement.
{"formula": "GaF3", "space_group": "R-3c", "property": "the band gap in LAK, TASK, mTASK or HLE17, semilocal stand-ins for a hybrid", "method": {"name": "a meta-GGA made for gaps, starting from the crystal as relaxed in r²SCAN", "program": "VASP 6.6.1", "settings": {"functional": "TASK"}, "run_in": "TASK", "in_general": "Each meta-GGA is self-consistent on the ground state's structure and magnetic order, without spin–orbit coupling. In our tests against measured gaps, mean errors for s–p semiconductors and wide-gap insulators were: TASK +0.1 and −0.5 eV, mTASK +0.4 and +0.5, LAK −0.2 and −2.4, HLE17 −0.3 and −1.7, and r²SCAN −0.6 and −2.5. All were low for oxides with empty d shells, and TASK averaged −0.7 in oxides and fluorides. VASP gives the levels, and our own scripts find the band edges. Any check in GPAW calls Libxc through a wrapper of our own for LAK and HLE17, and makes some of its PAW files afresh."}, "values": {"band_gap_in_TASK_in_eV": 7.93, "excess_of_the_least_direct_gap_over_the_band_gap_in_TASK_in_eV": 0}, "structure": {"cell": {"a": 4.937, "c": 13.103}, "sites": [["Ga", "6b", 0, 0, 0], ["F", "18e", 0.3807, 0, 0.25]], "relaxed_in": "r²SCAN", "starting_structure": "a measured one from the Crystallography Open Database"}, "notes_on_the_results": {"notes": ["Band gap in TASK, by VASP, on the structure that r²SCAN gave: 7.93 eV, direct, at Γ.", "Band gap in r²SCAN itself, by our DFT code in the ground state: 6.22 eV, indirect, from a point near k = (0.11, 0.11, 0) to Γ. Here k is in the reciprocal axes of the conventional cell."]}, "run_times": {"this_calculation": ["VASP, TASK ground state and band-edge search (8 atoms, 100 k-points): 53 s on 16 vCPUs (AMD EPYC)."]}}